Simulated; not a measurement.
{"formula": "Li2MnSn3O8", "space_group": "R-3m", "property": "effective masses", "method": {"name": "r²SCAN+U without spin–orbit coupling or phonons, as the bare bands' conductivity masses, averaged over each edge's carriers at 300 K", "program": "The DFT code and BoltzTraP2 26.3.1"}, "notes": ["A carrier's mass is the harmonic mean over directions.", "The distance to the next band is the least at one k-point, among the states within 0.1 eV of the edge.", "The moments are held in their order, which a real crystal may have lost at 300 K. Another order, even of nearly the same energy, can halve or double a heavy mass.", "Values are capped at 50 mₑ. A heavier mass is only rough, and the interpolation's noise can make it far too light.", "These masses can depend strongly on the U, and with the same U two codes differed by a quarter in one of our tests. Real carriers in such a crystal may hop as small polarons, which are left out.", "The remaining notes are on the crystal's structure and ground state.", "In our tests on oxides of divalent Mn or Ni, the gap in r²SCAN with a U was mostly too narrow, by up to 1.8 eV.", "r²SCAN+U can choose the wrong magnetic order, or give one to a crystal that really has none."], "caution": "Some of these results are doubtful; see the notes after them.", "values": {"electron_mass_mₑ": 0.38, "electron_masses_by_direction_mₑ": {"in the ab plane": 0.36, "along c": 0.43}, "electron_density_of_states_mass_mₑ": 0.37, "effective_density_of_conduction_states_at_300_K_per_cm3": 5.7e+18, "distance_to_the_next_conduction_band_of_its_spin_eV": 1.22, "hole_mass_mₑ": 24, "hole_masses_by_direction_mₑ": {"in the ab plane": 16, "along c": "over 50"}, "hole_density_of_states_mass_mₑ": 25, "effective_density_of_valence_states_at_300_K_per_cm3": 3.1e+21, "distance_to_the_next_valence_band_of_its_spin_eV": 0.0}, "structure": {"cell": {"a": 6.242, "c": 15.41}, "sites": [["Li", "6c", 0, 0, 0.3853], ["Mn", "3a", 0, 0, 0], ["Sn", "9d", 0.5, 0, 0.5], ["O", "6c", 0, 0, 0.24], ["O", "18h", 0.1533, 0.8467, 0.0935]], "relaxed_in": "r²SCAN+U (U = 1.7 eV on Mn)", "starting_structure": "a calculated one, made by putting other elements into a structure from the Materials Project or the Crystallography Open Database and relaxing it with the learned potential PET-OMat"}, "ground_state": {"method": "r²SCAN+U", "program": "dft", "energy_above_hull_meV_per_atom": 28, "magnetic_order": "antiferromagnetic"}, "notes_on_the_results": {"notes": ["Holes: 15.9 mₑ in the ab plane and 620 along c, with a harmonic mean of 23.6. Their density-of-states mass, with all bands and valleys, is 24.8 mₑ. At the edge's own wavevector, the next band of its spin lies 0.17 eV lower. Among the states within 0.1 eV of the edge, that vertical distance falls to zero.", "The gap of these bands, 1.23 eV, is well under HSE06's, 2.18, so their edges may be other states than the real ones, or have other shapes.", "The magnetic cell is twice as large as the crystal's primitive cell. That folds the bands, so the next band can be the same one, brought from another wavevector."], "on_the_method": {"known_error": "We have no test on magnets or on bands as narrow as its holes', whose masses depend strongly on the functional and the U, and whose real carriers often hop as small polarons."}}, "run_times": {"this_property": ["r²SCAN+U single point with band energies, 5 runs (28 atoms, 108 k-points, spin-polarised): from 15 s (bands at 28 k-points) to 2.0 min (bands at 320 k-points) on 16 vCPUs (AMD EPYC), summing to 4.1 min.", "BoltzTraP2, band interpolation and Boltzmann transport (28 atoms, 6 bands, 137 irreducible k-points): 3 s on 4 vCPUs (AMD EPYC).", "Together these used 66 vCPU-minutes."]}}